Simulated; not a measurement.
{"formula": "Ba7Sn(BO3)6", "space_group": "R-3", "property": "spin–orbit splittings at the band edges", "method": {"name": "r²SCAN with spin–orbit coupling", "program": "dft", "known_error": "In our tests on 11 semiconductors with no atom heavier than tellurium, r²SCAN's split-off energies were typically 5% under the measured ones (in Carrier and Wei, arXiv:cond-mat/0403409), while its gaps are usually too narrow, and its spin splittings have had only one test against measurement (Sakano et al., arXiv:1205.3005)."}, "notes": ["The bands, and so the gap, were made self-consistent with spin–orbit coupling, with no atom moved.", "The crystal has an inversion, which with time reversal keeps every level twofold, so no band's spins are split.", "Coordinates of k are in the reciprocal axes of the conventional cell.", "The remaining notes are on the crystal's structure and ground state.", "The gap in r²SCAN is typically 20 to 30% too narrow, by our tests."], "structure": {"cell": {"a": 13.11, "c": 9.603}, "sites": [["Ba", "3a", 0, 0, 0], ["Ba", "18f", 0.0357, 0.4665, 0.3037], ["Sn", "3b", 0, 0, 0.5], ["B", "18f", 0.0571, 0.1913, 0.2518], ["O", "18f", 0.0067, 0.2537, 0.2021], ["O", "18f", 0.0315, 0.1494, 0.3907], ["O", "18f", 0.0383, 0.866, 0.1755]], "relaxed_in": "r²SCAN", "starting_structure": "a measured one from the Crystallography Open Database"}, "values": {"r²SCAN_gap_without_the_coupling_eV": 4.32, "r²SCAN_gap_with_the_coupling_eV": 4.32, "valence_top_at": "near k = (0.25, 0.42, 0.08)", "conduction_bottom_at": "Γ", "valence_spin_splitting_meV": 0, "valence_spin_splitting_coefficient_α_eV_Å": 0, "conduction_spin_splitting_meV": 0, "conduction_spin_splitting_coefficient_α_eV_Å": 0}, "ground_state": {"method": "r²SCAN", "program": "dft", "energy_above_hull_meV_per_atom": 0, "magnetic_order": "none"}, "notes_on_the_results": {"notes": ["Without the coupling, neither edge is a threefold level that lies clear of the other bands, so no split-off energy is given."]}, "run_times": {"this_property": ["r²SCAN+SOC single point with band energies (32 atoms, 3×3×3 k-mesh, with a search for the band edges over many further k-points): 21 s on 16 vCPUs (AMD EPYC)."]}}